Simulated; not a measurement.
{"formula": "Sc6TeO12", "space_group": "R-3", "property": "vacancy", "of": {"defect": "O vacancy", "site": ["O", "18f", 0.0286, 0.1881, 0.8821], "charge": 0}, "method": {"name": "r²SCAN supercell, relaxed in a fixed cell", "program": "dft", "known_error": "In 25 pure metals the vacancy's energy was 0.3 eV from the measured one on average and up to 1.1 eV off, and O's in twelve oxides 0.8 eV and up to 1.9; no alloy or metallic compound was checked, and of magnetic compounds only two oxides, whose O vacancies were 0.3 and 0.9 eV too high."}, "notes": ["It is in a supercell of 114 atoms that repeats every 11.1 Å.", "In the compound the chemical potential of O is at most its element's, and wherever it is lower, the vacancy costs less by as much.", "Only the neutral defect was calculated, though in a crystal with a gap a charged one may cost less.", "An element's sites are numbered in the order in which the structure lists them.", "The values leave out spin–orbit coupling.", "The remaining notes are on the crystal's structure and ground state.", "The gap in r²SCAN is typically 20 to 30% too narrow, by our tests."], "structure": {"cell": {"a": 9.253, "c": 8.734}, "sites": [["Sc", "18f", 0.0342, 0.2491, 0.64], ["Te", "3a", 0, 0, 0], ["O", "18f", 0.0252, 0.2182, 0.3959], ["O", "18f", 0.0286, 0.1881, 0.8821]], "relaxed_in": "r²SCAN", "starting_structure": "a calculated one from the Materials Cloud three-dimensional crystals database, as copied in the data set Massive Atomic Diversity"}, "values": {"formation_energy_with_its_atom_put_in_its_element_eV": 3.38, "the_same_with_no_atom_moved_eV": 4.66, "element_as": "O₂ molecules", "change_of_net_moment_muB": 0.0}, "ground_state": {"method": "r²SCAN", "program": "dft", "energy_above_hull_meV_per_atom": 0, "magnetic_order": "none"}, "notes_on_the_results": {"notes": ["Of the sites that DFT relaxed, the cheapest is O2.", "Relaxing moves the nearest atoms: 1 Te by 0.17 Å inwards; 2 Sc by 0.15 Å outwards on average.", "The crystal's gap in r²SCAN is 4.31 eV, and the vacancy leaves 2.0 electrons in it, about 1.0 eV above the valence band. Its empty levels lie down to about 0.1 eV under the conduction band.", "A learned potential (PET-OMat) gave DFT its first guesses, and found no other low minimum by pushing the atoms around this vacancy. Also relaxed: O1 from the undistorted crystal, 3.38 eV higher (its largest move is Sc's 0.11 Å and its highest filled level lies about 3.4 eV above the valence band)."]}, "run_times": {"this_property": ["The learned potential PET-OMat, relaxations of a supercell with a vacancy (113 atoms, 2 defect positions): 82 s on 16 vCPUs (AMD EPYC).", "r²SCAN relaxation in a fixed cell, 4 runs (4 k-points): from 37 s (113 atoms, 7 steps) to 1.8 min (113 atoms, 19 steps) on 16 vCPUs (AMD EPYC), summing to 3.6 min.", "r²SCAN single point, 9 runs (113 atoms): from 18 s (4 k-points) to 61 s (4 k-points, spin-polarised) on 16 vCPUs (AMD EPYC), summing to 5.7 min.", "r²SCAN single point, 2 runs (19 atoms): 9 s (24 k-points) and 18 s (72 k-points) on 4 vCPUs (AMD EPYC).", "Together these used 2.9 vCPU-hours.", "Its runs, timed or not, include those on the perfect crystal, but not any shared ones behind its element's energy."]}}